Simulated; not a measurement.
{"formula": "SrGeS2", "space_group": "Pmc2_1", "property": "lattice thermal conductivity", "of": {"temperature_K": 300}, "method": {"name": "the phonons' Boltzmann equation with three-phonon, four-phonon and isotope scattering, and wave-like tunnelling between branches, on forces from r²SCAN", "program": "The DFT code, phono3py 4.13 and FourPhonon 1.3, with our own scripts for the force constants", "known_error": "In our test of r²SCAN near 300 K on 44 crystals that are bonded in three dimensions, it lay typically 13% above single crystals' measured values and 50% above polycrystals', and one in ten was off by a factor of 2."}, "notes": ["The crystal is taken as perfectly ordered, and any mixing of its elements on one kind of site, as in a solid solution, would usually lower the conductivity, and greatly if their masses differ widely.", "The conductivity is a mean over directions, for the perfect lattice as it is at 0 K, whether or not that survives to this temperature.", "The force constants were fitted to the forces in 178 randomly displaced supercells, with Born charges found by perturbation theory with r²SCAN.", "The strongest bonds set the cubic forces' share, which says little of a loosely held atom.", "The carriers' medians are weighted by the heat that each mode carries, and that of the free path needn't be the product of the other two. These medians follow whichever modes still carry the heat, so more scattering can raise them.", "Branches are counted from the lowest at each wavevector.", "The phonons' mesh has 1,275 wavevectors, and a listed mode's share of the heat is that of all its equivalent wavevectors together. The modes nearest Γ also stand for the longer waves that the mesh misses, so their shares, and those of the lowest frequencies, depend on the mesh.", "Tunnelling between branches is in the conductivity, and is left out of the shares of the heat and of the medians.", "An element's sites are numbered in the order in which the structure lists them.", "Wavevectors q are in the reciprocal axes of the conventional cell."], "structure": {"cell": {"a": 4.06, "b": 4.169, "c": 11.109}, "sites": [["Sr", "2a", 0, 0.1999, 0], ["Ge", "2b", 0.5, 0.3764, 0.2337], ["S", "2a", 0, 0.2718, 0.7201], ["S", "2b", 0.5, 0.3023, 0.4368]], "relaxed_in": "r²SCAN", "starting_structure": "a calculated one from the Open Quantum Materials Database"}, "values": {"conductivity_W_per_m_K": 2.3, "conductivity_by_axis_W_per_m_K": {"a": 2.9, "b": 2.1, "c": 1.9}, "isotopically_pure_conductivity_W_per_m_K": 2.3, "conductivity_in_100_nm_grains_W_per_m_K": 1.8, "conductivity_by_axis_within_one_100_nm_grain_W_per_m_K": {"a": 2.3, "b": 1.6, "c": 1.4}, "frequency_below_which_heat_is_carried_in_100_nm_grains_cm-1": {"50%": 63, "90%": 163}, "percent_of_heat_by_the_lowest_three_branches_in_100_nm_grains": 55, "lattice_thermal_diffusivity_mm2_per_s": 1.4, "isochoric_heat_capacity_MJ_per_m3_K": 1.65, "heat_carriers": {"median_free_path_nm": 17, "median_speed_km_per_s": 2.4, "median_lifetime_ps": 6.3, "percent_of_heat_capacity_that_carries_half_the_heat": 1.4}, "frequency_below_which_heat_is_carried_cm-1": {"50%": 53, "90%": 145}, "percent_of_heat_by_frequency_cm-1": {"0 to 25": 20, "25 to 50": 27, "50 to 75": 22, "75 to 100": 12, "100 to 125": 6, "125 to 150": 4, "150 to 175": 2, "175 to 200": 1, "200 to 225": 2, "over 225": 3}, "percent_of_heat_by_branch": {"1": 23, "2": 20, "3": 21, "4": 5, "5": 7, "6": 3, "7 to 24": 20}, "modes_that_carry_the_most_heat": [{"branch": 3, "at": "q = (0, 1/15, 0)", "equivalent_wavevectors": 2, "frequency_cm-1": 24, "speed_km_per_s": 4.3, "lifetime_ps": 49, "percent_of_heat": 2.7}, {"branch": 1, "at": "q = (1/17, 0, 0)", "equivalent_wavevectors": 2, "frequency_cm-1": 14, "speed_km_per_s": 3.0, "lifetime_ps": 85, "percent_of_heat": 2.0}, {"branch": 3, "at": "q = (1/17, 1/15, 1/5)", "equivalent_wavevectors": 8, "frequency_cm-1": 44, "speed_km_per_s": 4.4, "lifetime_ps": 10, "percent_of_heat": 1.8}, {"branch": 2, "at": "q = (0, 0, 1/5)", "equivalent_wavevectors": 2, "frequency_cm-1": 17, "speed_km_per_s": 2.9, "lifetime_ps": 62, "percent_of_heat": 1.8}, {"branch": 3, "at": "q = (1/17, 0, 1/5)", "equivalent_wavevectors": 4, "frequency_cm-1": 36, "speed_km_per_s": 4.5, "lifetime_ps": 16, "percent_of_heat": 1.8}, {"branch": 3, "at": "q = (0, 0, 1/5)", "equivalent_wavevectors": 2, "frequency_cm-1": 30, "speed_km_per_s": 4.8, "lifetime_ps": 22, "percent_of_heat": 1.7}, {"branch": 3, "at": "q = (1/17, 0, 0)", "equivalent_wavevectors": 2, "frequency_cm-1": 22, "speed_km_per_s": 4.4, "lifetime_ps": 35, "percent_of_heat": 1.7}, {"branch": 1, "at": "q = (0, 1/15, 1/5)", "equivalent_wavevectors": 4, "frequency_cm-1": 23, "speed_km_per_s": 2.8, "lifetime_ps": 40, "percent_of_heat": 1.6}], "heat_capacity_weighted_anharmonic_linewidth_percent_of_frequency": 3.5, "cubic_forces_at_classical_thermal_displacements_percent_of_harmonic": 20, "four_phonon_percent_of_heat_carrying_phonons_scattering": 6, "tunnelling_percent_of_conductivity": 6}, "ground_state": {"method": "r²SCAN", "program": "dft", "energy_above_hull_meV_per_atom": 68, "magnetic_order": "none"}, "notes_on_the_results": {"notes": ["The conductivity would be 7% higher without four-phonon scattering, and 1% lower in the relaxation-time approximation.", "Our own correction for the longest sound waves, which phono3py's mesh samples poorly, gives 10% of the conductivity.", "The grains' walls are taken to scatter every phonon. The conductivity in grains includes 0.15 W/(m K) of tunnelling, which was calculated again with the walls' scattering added to the modes' widths. The values by axis within one grain include tunnelling.", "Tunnelling isn't calculated again for the mean values without four-phonon scattering and with one isotope of each element, but is held at 0.15 W/(m K).", "By the fitted force constants, the lowest optical mode at Γ is 55 cm⁻¹, moving the atoms mostly along b, with 44% of its kinetic energy on Sr, 30% on Ge and 26% on S (16% on S2); and the lowest mode of the waves that double the cell, at q = (0, 0, 1/2), is 34 cm⁻¹, moving the atoms mostly along b, with 40% of its kinetic energy on Sr, 32% on Ge and 28% on S (15% on S2 and 13% on S1). Under 40 cm⁻¹ the fit can be off by tens of cm⁻¹, and can hide a weak instability. A mode can be low because its atoms are heavy, so these shares needn't show which atom is held most loosely.", "A separate calculation of its harmonic spectrum, by frozen waves, found no imaginary mode at its own wavevectors.", "The remaining notes are on the crystal's structure and ground state.", "At its size, the gap in r²SCAN is typically 20 to 40% too narrow, by our tests, and can be under half the real one."]}, "run_times": {"this_property": ["Drawing of randomly displaced supercells: 2 s on 4 vCPUs (AMD EPYC).", "r²SCAN single point, 100 runs: from 4 s (40 atoms, 2×2×2 k-mesh) to 21 s (40 atoms, 12 k-points) on 16 vCPUs, summing to 14 min.", "r²SCAN single point, 82 runs: from 12 s (24 atoms, 12 k-points) to 42 s (32 atoms, 2×2×2 k-mesh) on 4 vCPUs (Intel Xeon), summing to 31 min.", "r²SCAN DFPT permittivity and Born charges with their ground state (8 atoms, 120 k-points, 360-point k-mesh for the density and further k-points of its own for the field's response): 1.9 min on 16 vCPUs (Intel Xeon).", "phono3py and FourPhonon, phonon Boltzmann transport with three-phonon scattering and randomly sampled four-phonon processes, after a fit of force constants to given forces (8 atoms, 1,275 three-phonon q-points): 3.9 min on 16 vCPUs (AMD EPYC).", "Together these used 7.4 vCPU-hours."]}}